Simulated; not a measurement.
{"formula": "MgAg3Au2", "space_group": "Cmmm", "property": "Mössbauer parameters", "of": {"nucleus": "197Au"}, "method": {"name": "r²SCAN", "program": "dft", "known_error": "Those of linear gold(I) were 11 to 38% too small, and those of square-planar gold(III) up to 1.9 mm/s off, most of all where the measured one is near zero."}, "notes": ["Spin–orbit coupling is left out, which can move the gradients at and beside Au. In our tests it moved some heavy elements' by next to nothing, and Bi's in Bi₂Se₃ by over half."], "values": {"sites": {"Au": {"isomer_shift_mm_per_s": null, "quadrupole_splitting_mm_per_s": -0.49, "Vzz_1e21_V_per_m2": -4.43, "asymmetry": 0.49, "Vzz_axis": "along c"}}}, "structure": {"cell": {"a": 4.061, "b": 12.262, "c": 4.184}, "sites": [["Mg", "2a", 0, 0, 0], ["Ag", "2c", 0.5, 0, 0.5], ["Ag", "4j", 0, 0.1674, 0.5], ["Au", "4i", 0, 0.3381, 0]], "relaxed_in": "r²SCAN", "starting_structure": "a calculated one from the Alexandria database"}, "ground_state": {"method": "r²SCAN", "program": "dft", "energy_above_hull_meV_per_atom": 35, "magnetic_order": "none"}, "notes_on_the_results": {"notes": ["The parameters are for atoms at rest. Velocities are for the γ ray of 77.3 keV. The splitting has the sign of eQVzz, for the ground level's tabulated quadrupole moment Q of +547 mb (Stone, IAEA, INDC(NDS)-0833, 2021).", "At Au the isomer shift comes out as +2.01 mm/s.", "At Au, a coarser mesh of k-points changes the quadrupole splitting by 0.04 mm/s.", "By Löwdin's projections in the DFT code, Au's d orbitals hold 9.81 electrons, and dxy + dx²−y² − (dxz + dyz)/2 − dz² is 0.00, with z along the axis of Vzz. These counts move charge from anions to cations, so they compare only between sites with like neighbours, and to about 0.03 electron. A positive imbalance makes Vzz more positive, but uneven p orbitals, which aren't counted, often outweigh it.", "The isomer shift is against a source in Pt, from the density at the nucleus by a straight line that is fitted to the measured shifts of 12 sites. It misses those by nearly a fifth of their range, so the shift isn't given as a value."]}, "run_times": {"this_property": ["r²SCAN single point with electric field gradients (6 atoms, 3,900 k-points): 88 s on 4 vCPUs (Intel Xeon).", "r²SCAN single point with electric field gradients on a coarser k-mesh as a check (6 atoms, 1,920 k-points): 28 s on 4 vCPUs (Intel Xeon).", "r²SCAN single point (6 atoms, 768 k-points): 38 s on 4 vCPUs (Intel Xeon).", "Together these used 10 vCPU-minutes."]}}